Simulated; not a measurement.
{"formula": "Y4Zr3O12", "space_group": "P-1", "property": "band gap under pressure", "method": {"name": "r²SCAN, from cells of slightly less and more volume with the shape and atoms relaxed, at 0 K", "program": "dft", "known_error": "In our tests of r²SCAN on nine mostly stiff crystals without moments, the gap's dE/d ln V was on average 1.0 eV from the measured one and its dE/dP 7 meV per GPa, though a soft crystal's error per GPa can be many times that."}, "notes": ["The remaining notes are on the crystal's structure and ground state.", "The gap in r²SCAN is typically 20 to 30% too narrow, by our tests."], "structure": {"cell": {"a": 6.318, "b": 6.37, "c": 6.552, "alpha": 99.88, "beta": 98.48, "gamma": 99.61}, "sites": [["Y", "2i", 0.3027, 0.1345, 0.6097], ["Y", "2i", 0.3871, 0.6996, 0.8659], ["Zr", "1a", 0, 0, 0], ["Zr", "2i", 0.1518, 0.6025, 0.3301], ["O", "2i", 0.0224, 0.6787, 0.8824], ["O", "2i", 0.0787, 0.9126, 0.3046], ["O", "2i", 0.1716, 0.4303, 0.5747], ["O", "2i", 0.3138, 0.0662, 0.9406], ["O", "2i", 0.4113, 0.8115, 0.5656], ["O", "2i", 0.4137, 0.5837, 0.1795]], "relaxed_in": "r²SCAN", "starting_structure": "a calculated one from the Materials Project"}, "values": {"gap_slope_with_pressure_meV_per_GPa": 12.3, "gap_slope_with_log_volume_eV": -2.05, "least_direct_gap_slope_with_log_volume_eV": -2.98, "hydrostatic_bulk_modulus_GPa": 167}, "ground_state": {"method": "r²SCAN", "program": "dft", "energy_above_hull_meV_per_atom": 0, "band_gap_eV": 4.71, "magnetic_order": "none"}, "notes_on_the_results": {"notes": ["With 2% less and more volume (steps of 0.02 in ln V), and the shape and atoms relaxed, the pressure changes by +3.47 and −3.23 GPa, which is a bulk modulus of 167 GPa. Each 1% of volume changes a by 0.26%, b by 0.28% and c by 0.46%, and the angles too.", "The r²SCAN gap changes by +41 meV when squeezed and by −41 meV when stretched, so dE/d ln V is −2.05 eV and dE/dP is 12.3 meV per GPa.", "The least direct gap changes by +59 meV when squeezed and by −60 meV when stretched, so its dE/d ln V is −2.98 eV and its dE/dP is 17.8 meV per GPa."]}, "run_times": {"this_property": ["r²SCAN relaxation in a fixed cell, 11 runs (19 atoms, 168 k-points): from 34 s (3 steps) to 2.0 min (6 steps) on 16 vCPUs, summing to 12 min.", "r²SCAN single point with band energies, 3 runs (19 atoms, 48 k-points, bands at 78 k-points): 7 to 9 s each on 16 vCPUs (AMD EPYC), summing to 25 s.", "Together these used 3.3 vCPU-hours."]}}